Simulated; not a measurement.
{"material": "amorphous Ti₅₅Al₂₇Nb₁₈", "nominal_atomic_percent": {"Al": 27.0, "Nb": 18.0, "Ti": 55.0}, "how_its_cells_were_made": "The learned potential PET-MAD-S 1.6 cooled 6 melts of about 100 atoms (starting temperature 2000 to 2200 K) at 22 to 210 K/ps, with its pressure corrected to DFT's, to 45% of their starting temperature, and then to 300 K in a few ps. VASP, in r²SCAN at one k-point, without spin, then relaxed each glass's atoms and volume at 0 K. So fast a quench leaves more disorder than a real glass has, and the composition may really crystallise or unmix.", "cell": "Number 4 of 6. One cell's values scatter about the glass's.", "atoms_in_the_cell": {"Al": 28, "Nb": 18, "Ti": 56}, "structure": {"method": "A learned potential's quench, relaxed in r²SCAN by VASP.", "cubic_cell_side_angstrom": 12.031, "positions_angstrom": {"Al": [[1.24, 8.87, 5.68], [6.45, 2.08, 3.49], [7.26, 9.47, 10.01], [7.1, 0.23, 7.35], [0.7, 2.13, 5.5], [11.08, 5.5, 1.97], [8.1, 4.46, 8.07], [8.99, 11.44, 9.8], [10.27, 10.77, 3.06], [5.44, 0.92, 5.65], [3.41, 5.27, 6.43], [8.75, 5.14, 5.52], [0.76, 5.22, 9.95], [1.69, 6.46, 4.75], [7.25, 3.17, 1.23], [5.93, 2.72, 10.83], [0.51, 7.89, 10.03], [4.03, 7.1, 8.52], [8.61, 7.17, 7.06], [1.29, 2.6, 9.85], [3.12, 4.39, 8.89], [9.63, 0.37, 6.94], [9.66, 10.86, 0.42], [4.92, 8.92, 3.56], [2.31, 2.4, 1.86], [6.36, 7.22, 2.13], [10.27, 3.25, 6.79], [3.01, 11.36, 1.98]], "Nb": [[9.07, 6.92, 3.41], [5.53, 7.44, 11.1], [6.1, 5.75, 6.74], [6.93, 11.04, 0.18], [5.63, 11.56, 3.04], [6.22, 8.37, 7.76], [10.43, 6.07, 11.22], [4.49, 3.83, 2.45], [9.93, 3.25, 0.4], [9.19, 9.02, 4.99], [1.41, 6.73, 7.65], [1.95, 5.31, 2.15], [5.56, 5.11, 0.37], [6.86, 4.87, 3.54], [10.39, 1.28, 4.48], [0.16, 10.55, 11.08], [8.52, 9.87, 7.55], [3.82, 1.6, 9.52]], "Ti": [[2.38, 8.57, 2.92], [5.67, 5.15, 9.52], [10.67, 5.81, 8.26], [2.56, 9.26, 11.61], [3.22, 3.67, 11.62], [8.4, 0.69, 2.21], [11.22, 10.65, 5.59], [11.4, 10.82, 8.52], [8.08, 4.41, 10.77], [5.79, 2.69, 7.94], [11.11, 7.0, 5.75], [4.98, 1.41, 1.05], [4.35, 6.14, 3.93], [0.84, 7.36, 0.68], [8.54, 1.97, 8.98], [1.45, 11.69, 6.69], [2.18, 9.29, 8.23], [3.44, 1.32, 4.04], [11.03, 8.42, 7.73], [6.75, 7.54, 4.99], [2.38, 3.8, 4.33], [3.15, 10.73, 4.82], [3.96, 8.26, 6.03], [11.75, 8.06, 3.36], [1.86, 11.76, 9.35], [5.05, 9.55, 0.93], [0.84, 4.26, 7.2], [9.17, 3.49, 3.3], [0.86, 0.1, 3.6], [6.25, 0.14, 9.84], [10.65, 3.59, 9.72], [4.18, 11.49, 7.64], [3.71, 7.12, 1.26], [4.58, 9.7, 9.79], [11.84, 1.44, 7.99], [11.51, 4.72, 4.64], [10.32, 8.26, 1.2], [8.08, 6.9, 9.67], [3.04, 2.18, 6.89], [0.47, 10.14, 1.58], [6.04, 10.29, 5.64], [3.92, 11.64, 11.38], [8.02, 8.25, 0.22], [0.43, 3.76, 0.22], [5.08, 3.56, 5.27], [11.96, 2.87, 2.94], [7.82, 2.56, 5.85], [8.1, 11.74, 4.68], [8.26, 1.21, 11.6], [9.96, 8.87, 10.39], [7.61, 9.75, 2.65], [8.41, 5.63, 1.18], [2.93, 6.52, 10.81], [11.06, 1.04, 10.71], [1.58, 0.8, 11.96], [11.27, 0.87, 1.41]]}}, "density": {"method": "The volume that VASP's r²SCAN gave after the learned potential's quench.", "known_error": "Against 31 measured amorphous metals it was 3% high on average, and its root-mean-square error in a change was 9%.", "g_per_cm3": 4.87}, "resistivity": {"method": "Calculated by the Kubo–Greenwood formula, in r²SCAN without spin, by our plane-wave PAW DFT code, at 500 eV on a shifted 3×3×3 mesh. The formula's delta function is broadened to a half-width of 0.1 eV at 1/e of its height. The conductivity is averaged over the axes. The structure is VASP's relaxed one, with no thermal motion, so the temperature enters only by the Fermi function. Spin–orbit coupling, localisation beyond the cell, and a real sample's impurities, voids and surfaces are left out.", "known_error": "It narrowly missed our bar on 93 measured amorphous metals with under 40% of Mn, Fe and Co. It was about 10% low on average, and the root-mean-square error of the logarithm was 26% (32% among films), against 53% for one constant. By a split made afterwards, the 71 that are based on transition metals give 21% against 28%, with 83% of clearly different pairs in the right order, where our bar is 85%. All ten that measure over 300 µΩ cm came out at 0.4 to 0.7 of that. Only one of the 93 held nitrogen, and none was a boride or phosphide of an early transition metal.", "cautions": ["Some of these results are doubtful; see the notes after them."], "at_300_k_microohm_cm": 186.0, "at_other_broadenings_microohm_cm": {"0.05 eV": 199.0, "0.2 eV": 177.0, "0.4 eV": 169.0}, "notes_on_the_results": {"cautions": ["In this cell, Bragg reflections are stronger than in most of our glasses, and such partial order can lower the resistivity.", "In this cell, the program found no broadening at which the conductivity is level at 300 K.", "Among the checked alloys that were calculated at 100 to 200 µΩ cm, one constant did as well as this method (22%), so a small difference from another such alloy may not be real."]}}, "density_of_states": {"method": "Our sums over the same levels, in r²SCAN without spin, by our plane-wave PAW DFT code, each broadened by exp(−x²/s²) with s = 0.15 eV, and counting both spins.", "known_error": "It wasn't checked against measurements. A measured Sommerfeld coefficient is larger than the bare one, by the electrons' coupling to vibrations and spins.", "at_the_fermi_level_per_ev_and_atom": 0.95}, "run_times": ["r²SCAN ground state and Kubo–Greenwood sums in our DFT code (102 atoms): 246 s on 16 vCPUs (AMD EPYC)."]}